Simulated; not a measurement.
{"subject": "A step of wet etching: the Si–Si bond of SiH₃–SiH₃, attacked in water by water, with 2 further water molecules", "context": "The cluster is a free molecule that stands for one site of silicon, with no lattice to hold it. The etchant is met in rinses and every aqueous bath. Clusters and etchants are crossed systematically, so this needn't be a workable etch, and one step's rate isn't a film's etch rate.", "cluster_smiles": "[SiH3:1][SiH3:2]", "etchant_smiles": "[OH2:3]", "numbered_atoms": "1 is the centre, 2 leaves it, and 3 or an atom like it attacks. Protons on N, O, S and halogens are free to move, so the names are of the starting forms.", "total_charge": 0, "method": {"search": "A learned potential (OrbMol-v2), with a correction for the solvent that we fitted to DFT, searched at random for the complexes, intermediates and saddles, with protons passing directly or by way of the other molecules. It kept only paths on which the named etchant breaks the named bond, though a water may bind the centre too, and which leave the cluster's other bonds whole. So an attack by another of the molecules, on another bond or on a capping group may be faster. Most of that search ran on a quicker network that we taught to copy the potential, which then refined the lowest. All structures are closed shells, so no path by way of radicals, or of the solid's own electrons and holes, was searched.", "structures_and_vibrations": "B3LYP-D4 in PySCF, in a C-PCM continuum of water with SMD's radii (but at least 2 Å for metals), then converged the lowest candidates, followed each saddle downhill to both its ends by relaxations in short steps, and gave the vibrations, by differences of its forces. Its basis is def2-SVP on H to F, and def2-TZVP on heavier atoms without the main groups' f functions, with diffuse functions on N, chalcogens and halogens. Every structure, vibration and energy here is from DFT or beyond. ", "energies": "Final energies are single points by PySCF, in the def2-TZVPD basis with density fitting, in SMD's continuum of water at 25 °C, with SMD18's radii for Br and I and at least 2 Å for each metal. Elements past Kr have def2's scalar-relativistic core potentials, and there is no other relativity, no spin–orbit coupling and no counterpoise correction. The second continuum is C-PCM, with 1.2 times the van der Waals radii (1.32 Å for H, and at least 2.4 Å for metals) and no surface tensions. The values in a vacuum are on the same structures. There most ions with two or more negative charges don't bind their last electrons, which only the basis holds in. CCSD(T) is a composite estimate of its basis limit in a vacuum, with ωB97M-V's solvation energy added: Hartree–Fock in quadruple zeta, MP2's correlation extrapolated from triple and quadruple zeta (both by PySCF), and Psi4's DLPNO-CCSD(T) less its local MP2 in triple zeta, with its normal cut-offs, but for a tight one on pairs and looser ones on triples. The bases are jun-cc-pV(n+d)Z for H, B to F and Al to Cl, cc-pwCVnZ for the d block, and aug-cc-pwCVnZ less its highest diffuse shell for the heavier p block, with core potentials from Cu on. The d block's outer cores and the heavier p block's d shells are correlated, and other cores are frozen. On 14 small reactions of ours, the local approximation was 0.014 eV (0.6% of their mean size) from canonical CCSD(T) on average, and at most 0.04 eV (3%), and bound every complex a little too weakly.", "charges_and_bond_orders": "Charges, Wiberg's bond orders (both in intrinsic atomic orbitals) and frontier levels are ωB97M-V's in SMD. Atoms are numbered by their lines in that point's own structure, and angles are in degrees.", "free_energies": "A free energy adds to each method's energy the zero-point and thermal terms of a rigid rotor and harmonic oscillator, with Grimme's free-rotor entropy for soft modes, at 1 mol/L. Each state is the lowest arrangement that was found for it, with no symmetry number or entropy of conformers, so values are for one bond. Changes of conformer and of hydrogen bonds, the moves of protons away from an intermediate's centre or within the reactants' and products' complexes, and a metal's uptake of water are all taken to be fast.", "barriers_and_rates": "The barrier is the largest rise in free energy along the path, from the separate reactants, their complex, or any intermediate that is reached before that rise's top. B3LYP-D4, with estimated thermal terms, judges which minima off the path are so reached. But where such a minimum seemed deep enough to raise the barrier, and its way in lay within about 30 kJ/mol of that top, ωB97M-V at 25 °C settles it for all methods. Every method's barrier is along the path that is lowest by ωB97M-V, which needn't be its own lowest. Rates are Eyring's, with no tunnelling or recrossing. The continuum is that of pure water at 25 °C at every temperature, which is a rough stand-in for a hot or concentrated bath, and its own entropy is counted in the energy. Bringing molecules together costs a gas's entropy here, so a barrier from the separate reactants probably grows too fast with temperature, by roughly 15 kJ/mol in 100 K, and these rates give no reliable activation energy."}, "known_errors": "These calculations missed their check against measurements, in every method. On 31 measured rates of molecules in water, ωB97M-V's barriers are 13 kJ/mol (17%) off on average, which is over a hundredfold in rate. It orders 49 of 53 clearly different pairs of molecules' rates rightly, but its differences are about as far off as the measured ones are large. Against 19 etch rates of Si, Ge and their compounds, each taken as one site's barrier, it's 27 kJ/mol (30%) off, and orders only 16 of 21 clear pairs rightly, so it doesn't predict selectivities. Its 22 activation energies are 30 kJ/mol (51%) too low on average. No molecule tested an oxidation, fluoride's attack on Si, or any bond of Si or Ge but Si–O, and nothing tested HfO₂, ZrO₂, a low-k film or any III–V compound but AlN. For Si–Si and Si–H bonds, ωB97M-V's barriers are 4 kJ/mol (5%) off on average against five etch rates of silicon, in baths with no oxidant. In our own tests, three new searches in place of the one, with an earlier and less thorough way of following them up, moved 102 barriers by 4 kJ/mol (6%) on average, 13 of them by over 10, and by at most 26. Converging and vibrating the structures again in a triple-zeta basis on every atom moved 21 smaller cases' barriers by 1.2 kJ/mol (1.4%) on average, and by at most 4. The forces leave out the grid's response. Adding it, on a finer grid, moved 34 structures' free energies by 0.3 kJ/mol on average (0.4% of a typical barrier), and by at most 3.", "separate_reactants": {"about": "The zero of every level is the cluster alone at 1 mol/L, and the etchant together with its waters at 18.4 mol/L, which is pure water's 55.3 shared among such clusters, each in the continuum.", "cluster": {"centre": "Si1", "centre's_charge": 0.39, "centre's_neighbours": [{"atoms": "Si1–Si2", "group": "SiH₃, which leaves", "length_ang": 2.348, "bond_order": 1.01, "charge": 0.39}, {"atoms": "Si1–H3", "group": "H", "length_ang": 1.487, "bond_order": 0.96, "charge": -0.13, "angle_from_the_leaving_atom": 110}, {"atoms": "Si1–H4", "group": "H", "length_ang": 1.487, "bond_order": 0.96, "charge": -0.13, "angle_from_the_leaving_atom": 110}, {"atoms": "Si1–H5", "group": "H", "length_ang": 1.487, "bond_order": 0.96, "charge": -0.13, "angle_from_the_leaving_atom": 110}], "highest_filled_eV": -10.248, "lowest_empty_eV": 1.155}, "etchant_with_its_waters": {"molecules": "3 H₂O", "highest_filled_eV": -11.383}}, "mechanism": "direct: no adduct of the new group was found to lie on the path", "lowest_path_found": [{"point": "the reactants' complex", "molecules": "Si₂H₆ + 3 H₂O", "free_energy_at_25_C_kJ_per_mol": {"ωB97M-V": 22.2, "PBE0-D3(BJ)": 21.3, "r²SCAN-D4": 21.9, "LC-ωPBE-D3(BJ)": 21.7, "CCSD(T)": 24.0, "ωB97M-V in C-PCM": 27.5}, "energy_without_thermal_terms_by_ωB97M-V_kJ_per_mol": -14.6, "centre": "Si1", "centre's_charge": 0.38, "centre's_neighbours": [{"atoms": "Si1–Si2", "group": "SiH₃, which leaves", "length_ang": 2.348, "bond_order": 1.01, "charge": 0.39}, {"atoms": "Si1–H6", "group": "H", "length_ang": 1.488, "bond_order": 0.96, "charge": -0.13, "angle_from_the_leaving_atom": 109}, {"atoms": "Si1–H7", "group": "H", "length_ang": 1.485, "bond_order": 0.96, "charge": -0.13, "angle_from_the_leaving_atom": 111}, {"atoms": "Si1–H8", "group": "H", "length_ang": 1.486, "bond_order": 0.96, "charge": -0.13, "angle_from_the_leaving_atom": 111}]}, {"point": "saddle 1", "what": "Between the two ends of its descents, Si1–O4 forms, Si1–Si2 breaks and H15 moves from O4 to Si2.", "unstable_mode_per_cm": "149i", "that_mode_mostly_changes": ["Si1–Si2"], "free_energy_at_25_C_kJ_per_mol": {"ωB97M-V": 145.6, "PBE0-D3(BJ)": 141.5, "r²SCAN-D4": 138.5, "LC-ωPBE-D3(BJ)": 160.6, "CCSD(T)": 160.6, "ωB97M-V in C-PCM": 155.6}, "energy_without_thermal_terms_by_ωB97M-V_kJ_per_mol": 104.2, "centre": "Si1", "centre's_charge": 0.88, "centre's_neighbours": [{"atoms": "Si1–Si2", "group": "SiH₃, which leaves", "length_ang": 2.935, "bond_order": 0.38, "charge": -0.15}, {"atoms": "Si1–O4", "group": "OH", "length_ang": 1.707, "bond_order": 0.64, "charge": -0.84, "hydrogen_bonds_accepted": 1, "angle_from_the_leaving_atom": 84}, {"atoms": "Si1–H6", "group": "H", "length_ang": 1.512, "bond_order": 0.81, "charge": -0.23, "angle_from_the_leaving_atom": 177}, {"atoms": "Si1–H7", "group": "H", "length_ang": 1.483, "bond_order": 0.89, "charge": -0.18, "angle_from_the_leaving_atom": 80}, {"atoms": "Si1–H8", "group": "H", "length_ang": 1.483, "bond_order": 0.89, "charge": -0.18, "angle_from_the_leaving_atom": 79}], "other_changing_bonds": [{"atoms": "Si2–H15", "length_ang": 2.644, "bond_order": 0.04}], "other_imaginary_modes_counted_as_real_per_cm": ["30i", "12i"]}, {"point": "the products' complex", "molecules": "SiH₄O + SiH₄ + 2 H₂O", "free_energy_at_25_C_kJ_per_mol": {"ωB97M-V": -57.4, "PBE0-D3(BJ)": -38.3, "r²SCAN-D4": -51.0, "LC-ωPBE-D3(BJ)": -45.0, "CCSD(T)": -49.9, "ωB97M-V in C-PCM": -57.3}, "energy_without_thermal_terms_by_ωB97M-V_kJ_per_mol": -90.0, "centre": "Si1", "centre's_charge": 1.03, "centre's_neighbours": [{"atoms": "Si1–Si2", "group": "SiH₄, which leaves", "length_ang": 4.119, "bond_order": 0, "charge": 0.57}, {"atoms": "Si1–O3", "group": "OH", "length_ang": 1.649, "bond_order": 0.78, "charge": -0.94, "hydrogen_bonds_accepted": 0}, {"atoms": "Si1–H6", "group": "H", "length_ang": 1.486, "bond_order": 0.9, "charge": -0.2}, {"atoms": "Si1–H7", "group": "H", "length_ang": 1.487, "bond_order": 0.91, "charge": -0.19}, {"atoms": "Si1–H8", "group": "H", "length_ang": 1.482, "bond_order": 0.93, "charge": -0.17}]}], "barrier": {"at_25_C_kJ_per_mol": {"ωB97M-V": 145.6, "PBE0-D3(BJ)": 141.5, "r²SCAN-D4": 138.5, "LC-ωPBE-D3(BJ)": 160.6, "CCSD(T)": 160.6, "ωB97M-V in C-PCM": 155.6}, "range_over_the_methods_kJ_per_mol": 22.1, "that_range_as_percent_of_ωB97M-V's_barrier": 15, "by_ωB97M-V_it_runs": "from the separate reactants to saddle 1", "its_parts_by_ωB97M-V_kJ_per_mol": {"energy_in_a_vacuum": 171.5, "the_continuum": -67.3, "zero_point_energy": 3.1, "thermal_enthalpy": -3.3, "minus_T_times_entropy": 41.7}, "the_same_rise_by_the_structures'_B3LYP-D4_kJ_per_mol": 161.5}, "rates": [{"celsius": 25, "barrier_by_ωB97M-V_kJ_per_mol": 145.6, "log10_of_the_rate_per_second_in_pure_water": {"ωB97M-V": -12.7, "PBE0-D3(BJ)": -12.0, "r²SCAN-D4": -11.5, "LC-ωPBE-D3(BJ)": -15.3, "CCSD(T)": -15.3, "ωB97M-V in C-PCM": -14.5}}, {"celsius": 80, "barrier_by_ωB97M-V_kJ_per_mol": 153.8, "log10_of_the_rate_per_second_in_pure_water": {"ωB97M-V": -9.9, "PBE0-D3(BJ)": -9.3, "r²SCAN-D4": -8.8, "LC-ωPBE-D3(BJ)": -12.1, "CCSD(T)": -12.1, "ωB97M-V in C-PCM": -11.4}}, {"celsius": 160, "barrier_by_ωB97M-V_kJ_per_mol": 165.9, "log10_of_the_rate_per_second_in_pure_water": {"ωB97M-V": -7.1, "PBE0-D3(BJ)": -6.6, "r²SCAN-D4": -6.2, "LC-ωPBE-D3(BJ)": -8.9, "CCSD(T)": -8.9, "ωB97M-V in C-PCM": -8.3}}], "another_path": {"mechanism": "direct: no adduct of the new group was found to lie on the path", "points": ["the reactants' complex", {"point": "saddle 2", "what": "Between the two ends of its descents, Si1–O4 forms, Si1–Si2 breaks and H15 moves from O4 to O3.", "unstable_mode_per_cm": "61i", "that_mode_mostly_changes": ["Si1–Si2"], "free_energy_at_25_C_kJ_per_mol": {"ωB97M-V": 151.6, "PBE0-D3(BJ)": 156.1, "r²SCAN-D4": 152.0, "LC-ωPBE-D3(BJ)": 173.0, "CCSD(T)": 170.3, "ωB97M-V in C-PCM": 166.5}, "energy_without_thermal_terms_by_ωB97M-V_kJ_per_mol": 106.5, "centre": "Si1", "centre's_charge": 0.98, "centre's_neighbours": [{"atoms": "Si1–Si2", "group": "SiH₃, which leaves", "length_ang": 3.445, "bond_order": 0.13, "charge": -0.32}, {"atoms": "Si1–O4", "group": "OH", "length_ang": 1.702, "bond_order": 0.66, "charge": -0.86, "hydrogen_bonds_accepted": 1, "angle_from_the_leaving_atom": 146}, {"atoms": "Si1–H6", "group": "H", "length_ang": 1.471, "bond_order": 0.92, "charge": -0.16, "angle_from_the_leaving_atom": 54}, {"atoms": "Si1–H7", "group": "H", "length_ang": 1.476, "bond_order": 0.91, "charge": -0.17, "angle_from_the_leaving_atom": 72}, {"atoms": "Si1–H8", "group": "H", "length_ang": 1.48, "bond_order": 0.93, "charge": -0.16, "angle_from_the_leaving_atom": 102}], "other_changing_bonds": [{"atoms": "O3–H15", "length_ang": 1.026, "bond_order": 0.65}, {"atoms": "O4–H15", "length_ang": 1.56, "bond_order": 0.17}]}, {"point": "intermediate 1", "what": "an intermediate with the bond broken and a new group on the centre", "molecules": "SiH₄O + SiH₃⁻ + H₃O⁺ + H₂O", "free_energy_at_25_C_kJ_per_mol": {"ωB97M-V": 123.4, "PBE0-D3(BJ)": 118.0, "r²SCAN-D4": 110.2, "LC-ωPBE-D3(BJ)": 137.9, "CCSD(T)": 137.0, "ωB97M-V in C-PCM": 132.1}, "energy_without_thermal_terms_by_ωB97M-V_kJ_per_mol": 84.1, "centre": "Si1", "centre's_charge": 1.02, "centre's_neighbours": [{"atoms": "Si1–Si2", "group": "SiH₃, which leaves", "length_ang": 4.146, "bond_order": 0, "charge": -0.24}, {"atoms": "Si1–O3", "group": "OH", "length_ang": 1.667, "bond_order": 0.72, "charge": -0.87, "hydrogen_bonds_accepted": 1, "angle_from_the_leaving_atom": 48}, {"atoms": "Si1–H6", "group": "H", "length_ang": 1.483, "bond_order": 0.91, "charge": -0.18, "angle_from_the_leaving_atom": 85}, {"atoms": "Si1–H7", "group": "H", "length_ang": 1.479, "bond_order": 0.94, "charge": -0.16, "angle_from_the_leaving_atom": 154}, {"atoms": "Si1–H8", "group": "H", "length_ang": 1.483, "bond_order": 0.91, "charge": -0.18, "angle_from_the_leaving_atom": 83}]}, {"point": "saddle 3", "what": "Between the two ends of its descents, H14 moves from O4 to Si2 and H16 moves from O5 to O4.", "unstable_mode_per_cm": "412i", "that_mode_mostly_changes": ["O4–H16", "O5–H16"], "free_energy_at_25_C_kJ_per_mol": {"ωB97M-V": 117.4, "PBE0-D3(BJ)": 111.1, "r²SCAN-D4": 102.7, "LC-ωPBE-D3(BJ)": 130.9, "CCSD(T)": 131.9, "ωB97M-V in C-PCM": 125.6}, "energy_without_thermal_terms_by_ωB97M-V_kJ_per_mol": 83.8, "note": "By ωB97M-V, with the thermal terms, it lies under a neighbouring minimum, and so is no barrier from that side.", "centre": "Si1", "centre's_charge": 1.03, "centre's_neighbours": [{"atoms": "Si1–Si2", "group": "SiH₃, which leaves", "length_ang": 4.141, "bond_order": 0, "charge": -0.23}, {"atoms": "Si1–O3", "group": "OH", "length_ang": 1.667, "bond_order": 0.73, "charge": -0.87, "hydrogen_bonds_accepted": 1, "angle_from_the_leaving_atom": 50}, {"atoms": "Si1–H6", "group": "H", "length_ang": 1.483, "bond_order": 0.91, "charge": -0.18, "angle_from_the_leaving_atom": 84}, {"atoms": "Si1–H7", "group": "H", "length_ang": 1.48, "bond_order": 0.94, "charge": -0.16, "angle_from_the_leaving_atom": 155}, {"atoms": "Si1–H8", "group": "H", "length_ang": 1.483, "bond_order": 0.91, "charge": -0.18, "angle_from_the_leaving_atom": 82}], "other_changing_bonds": [{"atoms": "Si2–H14", "length_ang": 2.297, "bond_order": 0.18}, {"atoms": "O4–H14", "length_ang": 1.023, "bond_order": 0.68}, {"atoms": "O4–H16", "length_ang": 1.253, "bond_order": 0.38}, {"atoms": "O5–H16", "length_ang": 1.17, "bond_order": 0.46}], "other_imaginary_modes_counted_as_real_per_cm": ["13i"]}, "the products' complex"], "barrier_at_25_C_kJ_per_mol": {"ωB97M-V": 151.6, "PBE0-D3(BJ)": 156.1, "r²SCAN-D4": 152.0, "LC-ωPBE-D3(BJ)": 173.0, "CCSD(T)": 170.3, "ωB97M-V in C-PCM": 166.5}}, "net_reaction": {"about": "That bond's reaction with the neutral reagent, between separate molecules in the continuum with no explicit water, each at 1 mol/L but for water, which is pure. Against eight measured equilibria, ωB97M-V's net reactions are 28 kJ/mol (109%) too favourable for the four in which HF replaces a borate's OH, and 6 (47%) off on average for the rest.", "smiles": "O + [SiH3][SiH3] >> O[SiH3] + [SiH4]", "free_energy_at_25_C_kJ_per_mol": {"ωB97M-V": -83.8, "PBE0-D3(BJ)": -62.8, "r²SCAN-D4": -75.6, "LC-ωPBE-D3(BJ)": -70.0, "CCSD(T)": -78.4, "ωB97M-V in C-PCM": -87.9}, "energy_without_thermal_terms_by_ωB97M-V_kJ_per_mol": -70.2}, "other_saddles_or_held_points": {"about": "These are the structures' own B3LYP-D4 energies, with no thermal terms, above the reactants' complex. None is on the paths above.", "list": [{"between": ["intermediate 1", "an intermediate with the bond broken and a new group on the centre"], "is_a_saddle": true, "energy_kJ_per_mol": 126.6, "changing_bonds_ang": ["O–H 1.11", "O–H 1.33"]}, {"between": ["the reactants' complex", "an adduct"], "is_a_saddle": true, "energy_kJ_per_mol": 146.0, "changing_bonds_ang": ["Si–O 1.82", "O–H 2.38"]}, {"between": ["intermediate 1", "an adduct"], "is_a_saddle": true, "energy_kJ_per_mol": 146.0, "changing_bonds_ang": ["Si–Si 3.08"]}]}, "starts_in_the_search": 7241, "series": ["Si–SiH₃, with H or SiH₃ on the centre, in which what changes is the number of SiH₃ groups on the centre", "Si–SiH₃, with H or OH on the centre, in which what changes is the number of OH groups on the centre", "Si–SiH₃, with H or F on the centre, in which what changes is the number of F groups on the centre", "MH₃–M′H₃, in which what changes is the elements M and M′", "Si–SiH₃, with H or NH₂ on the centre, in which what changes is the number of NH₂ groups on the centre", "SiH₃–SiH₃ with each etchant"], "structures_ang": {"the separate cluster": ["Si 0.959 0.636 -0.232", "Si -0.959 -0.636 0.233", "H 0.786 1.385 -1.506", "H 1.211 1.614 0.860", "H 2.148 -0.247 -0.360", "H -1.225 -1.594 -0.873", "H -0.777 -1.407 1.492", "H -2.143 0.249 0.387"], "the reactants' complex": ["Si -1.814 -0.451 0.964", "Si -0.412 1.394 1.340", "O -0.207 0.626 -2.573", "O 2.011 -0.249 -1.168", "O 1.539 -2.089 0.845", "H -3.225 0.010 0.870", "H -1.466 -1.143 -0.303", "H -1.714 -1.421 2.086", "H 0.980 0.964 1.629", "H -0.399 2.285 0.150", "H -0.912 2.176 2.503", "H -0.527 1.447 -2.166", "H -0.938 -0.002 -2.456", "H 1.221 0.045 -1.680", "H 1.688 -1.425 0.131", "H 1.548 -1.571 1.663", "H 2.627 -0.595 -1.832"], "saddle 1": ["Si 0.698 0.106 0.930", "Si 3.325 -0.104 -0.361", "O -3.487 0.290 0.737", "O 0.104 -0.170 -0.647", "O -2.273 -0.257 -1.414", "H -0.690 0.212 1.523", "H 1.283 -1.017 1.701", "H 1.287 1.421 1.280", "H 4.012 0.951 -1.217", "H 4.122 0.081 0.921", "H 4.034 -1.339 -0.901", "H -3.926 1.157 0.722", "H -2.756 0.386 1.374", "H -1.258 -0.244 -1.126", "H 0.849 -0.277 -1.272", "H -2.500 -1.165 -1.689", "H -2.825 -0.032 -0.560"], "the products' complex": ["Si -2.053 0.749 0.158", "Si 1.211 0.176 -2.287", "O -0.632 1.580 0.268", "O 1.306 0.466 1.756", "O 0.471 -2.137 1.442", "H -1.868 -0.583 -0.474", "H -2.670 0.544 1.496", "H -2.958 1.568 -0.682", "H 1.988 1.261 -1.644", "H 1.997 -0.376 -3.421", "H -0.073 0.707 -2.802", "H 0.094 1.200 0.835", "H 0.950 -0.908 -1.311", "H 1.041 -0.486 1.719", "H 0.383 -2.229 0.479", "H -0.434 -2.243 1.776", "H 1.248 0.710 2.692"], "saddle 2": ["Si 1.536 0.957 0.097", "Si -1.320 2.114 1.638", "O 0.492 -2.133 -1.354", "O 2.245 -0.332 -0.758", "O -1.653 -1.392 -0.302", "H 0.709 0.213 1.059", "H 0.780 1.767 -0.877", "H 2.591 1.760 0.755", "H -1.795 1.203 0.487", "H -1.431 1.035 2.720", "H -2.699 2.735 1.903", "H 0.363 -2.169 -2.320", "H -0.416 -1.807 -0.906", "H 2.875 -0.139 -1.472", "H 1.232 -1.447 -1.163", "H -1.675 -0.454 -0.007", "H -1.834 -1.912 0.499"], "intermediate 1": ["Si 1.533 -0.088 2.107", "Si 0.793 1.458 -1.668", "O 0.205 -0.164 1.103", "O -1.893 -0.630 -1.601", "O -1.870 -1.550 0.698", "H 1.815 1.318 2.482", "H 1.186 -0.881 3.307", "H 2.726 -0.663 1.439", "H 1.295 1.054 -3.044", "H 2.121 1.892 -1.065", "H 0.243 2.832 -2.011", "H 0.267 0.282 0.188", "H -1.008 -1.074 1.005", "H -2.651 -0.046 -1.774", "H -1.097 -0.023 -1.541", "H -1.968 -1.210 -0.315", "H -1.698 -2.509 0.689"], "saddle 3": ["Si -0.431 2.510 0.497", "Si 1.941 -0.408 -1.239", "O -0.768 0.921 0.126", "O -0.289 -2.488 0.061", "O -1.997 -1.136 1.112", "H -0.138 3.280 -0.736", "H -1.646 3.038 1.155", "H 0.731 2.601 1.416", "H 2.362 1.054 -1.207", "H 2.135 -0.671 -2.721", "H 3.224 -1.023 -0.711", "H -0.025 0.373 -0.275", "H -1.935 -1.200 2.081", "H 0.336 -1.786 -0.344", "H -0.650 -2.990 -0.691", "H -1.205 -1.847 0.627", "H -1.645 -0.227 0.849"]}, "run_times": ["search by a learned potential (OrbMol-v2) plus a model of solvation, 2 runs (9 to 17 atoms): 269 to 1,140 s each on 16 vCPUs (AMD EPYC).", "convergence of saddles, with the descents to their ends, by B3LYP-D4 in C-PCM water, in PySCF, 8 runs (17 atoms): 198 to 963 s each on 4 vCPUs (AMD EPYC, Intel Xeon).", "relaxation of the lowest candidates by B3LYP-D4 in C-PCM water, in PySCF, 8 runs (3 to 17 atoms): 15 to 252 s each on 4 vCPUs (AMD EPYC, Intel Xeon).", "vibrations by B3LYP-D4 in C-PCM water, in PySCF, 7 runs (17 atoms): 132 to 199 s each on 16 vCPUs (AMD EPYC, Intel Xeon).", "def2-TZVPD single points in PySCF, in four functionals in SMD water, and in ωB97M-V also in C-PCM and a vacuum, 15 runs (3 to 17 atoms): 18 to 367 s each on 4 vCPUs (AMD EPYC, Intel Xeon).", "search by a learned potential (OrbMol-v2) plus a model of solvation, 4 runs (3 to 8 atoms): 10 to 21 s each on 4 vCPUs (AMD EPYC).", "vibrations by B3LYP-D4 in C-PCM water, in PySCF, 5 runs (3 to 9 atoms): 7 to 60 s each on 4 vCPUs (AMD EPYC, Intel Xeon)."]}